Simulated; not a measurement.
{"formula": "CaZrGe2O7", "space_group": "C2", "property": "band gap under pressure", "method": {"name": "r²SCAN, from cells of slightly less and more volume with the shape and atoms relaxed, at 0 K", "program": "dft", "known_error": "In our tests of r²SCAN on nine mostly stiff crystals without moments, the gap's dE/d ln V was on average 1.0 eV from the measured one and its dE/dP 7 meV per GPa, though a soft crystal's error per GPa can be many times that."}, "notes": ["The remaining notes are on the crystal's structure and ground state.", "The gap in r²SCAN is typically 20 to 30% too narrow, by our tests."], "caution": "Some of these results are doubtful; see the notes after them.", "structure": {"cell": {"a": 7.001, "b": 8.818, "c": 4.885, "beta": 101.56}, "sites": [["Ca", "2a", 0, 0, 0], ["Zr", "2a", 0, 0.6059, 0], ["Ge", "4c", 0.22, 0.283, 0.4196], ["O", "2b", 0, 0.2141, 0.5], ["O", "4c", 0.1106, 0.7922, 0.2686], ["O", "4c", 0.1903, 0.452, 0.2293], ["O", "4c", 0.2313, 0.6352, 0.7955]], "relaxed_in": "r²SCAN", "starting_structure": "a calculated one from the Open Quantum Materials Database"}, "values": {"gap_slope_with_pressure_meV_per_GPa": null, "gap_slope_with_log_volume_eV": null, "least_direct_gap_slope_with_log_volume_eV": null, "hydrostatic_bulk_modulus_GPa": 125}, "ground_state": {"method": "r²SCAN", "program": "dft", "energy_above_hull_meV_per_atom": 5, "band_gap_eV": 4.86, "magnetic_order": "none"}, "notes_on_the_results": {"notes": ["With 2% less and more volume (steps of 0.02 in ln V), and the shape and atoms relaxed, the pressure changes by +2.52 and −2.47 GPa, which is a bulk modulus of 125 GPa. Each 1% of volume changes a by 0.25%, b by 0.50% and c by 0.30%, and the angles too.", "The r²SCAN gap changes by +71 meV when squeezed and by −85 meV when stretched. Those make no single slope. The squeezed side alone gives a dE/d ln V of −3.54 eV and the stretched side −4.26, and neither counts as a result.", "The least direct gap changes by +71 meV when squeezed and by −85 meV when stretched. Those make no single slope. The squeezed side alone gives a dE/d ln V of −3.54 eV and the stretched side −4.26, and neither counts as a result.", "Its elastic constants didn't settle whether the structure is mechanically stable, and these results are for it with its symmetry kept."]}, "run_times": {"this_property": ["r²SCAN relaxation in a fixed cell, 7 runs (11 atoms, 288 k-points): from 16 s (2 steps) to 36 s (5 steps) on 16 vCPUs (AMD EPYC), summing to 3.0 min.", "r²SCAN single point with band energies, 3 runs (11 atoms): from 12 s (60 k-points, bands at 44 k-points) to 25 s (75 k-points, bands at 74 k-points) on 4 vCPUs (AMD EPYC), summing to 52 s.", "Together these used 51 vCPU-minutes."]}}